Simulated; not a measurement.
{"formula": "TiMo", "space_group": "Cmmm", "property": "optical response and colour of a metal", "method": {"name": "r²SCAN", "program": "dft", "known_error": "In our tests on 21 metals, its reflectance near 633 nm missed the measured one by 4 percentage points in the median, but by 19 to 28 in copper, TiN and AuAl₂, and in an earlier test by 38 in VN."}, "notes": ["The spectrum is that of independent particles, without local fields or spin–orbit coupling. The free electrons' damping isn't calculated, but taken as 0.1 eV. The transitions between bands are smeared by 0.1 eV, and their lifetimes, which would smooth peaks and dips, are left out.", "A reflectance is a flat surface's at normal incidence, and the colour is that of its mirror reflection in daylight. They and ε are means over polarisations. The film is free-standing and has that mean ε, and the sunlight is AM1.5G. The sphere is far smaller than the wavelength, and a value for a range is a mean over photon energy.", "The lowest plasmon is taken as the first energy at which ε₁ rises through zero with an ε₂ under 2, or under 5 if that zero is sharp. The strongest peak of energy loss can lie far higher. Over 8 eV ε₁ often grazes zero, so the plasmon can be many eV wide, and another zero could have counted. Its energy hasn't been tested against measurement."], "values": {"unscreened_plasma_energy_of_free_electrons_eV": 6.99, "least_unscreened_plasma_energy_over_polarisations_eV": 6.81, "polarisation_of_plasmon_and_onset": "none, as they are those of the mean ε", "lowest_plasmon_eV": 10.73, "interband_onset_eV": null, "reflectance_percent": {"450 nm": 55, "550 nm": 60, "633 nm": 63, "650 nm": 63}, "permittivity_at_633_nm": {"ε1": -6.5, "ε2": 27}, "interband_ε2": {"0.5 eV": 50, "0.75 eV": 61, "1 eV": 44, "1.25 eV": 34, "1.5 eV": 27, "2 eV": 26, "3 eV": 18, "5 eV": 15}, "plasmonic_quality_−ε1/ε2_at_633_nm": 0.24, "colour_CIELAB": {"L*": 82, "a*": 0, "b*": 5, "C*": 5}, "sunlight_absorbed_by_an_opaque_piece_percent": 33, "daylight_through_a_10_nm_film_percent": 18, "width_of_hyperbolic_range_eV": 0.0, "absorption_of_a_small_sphere_in_water_um2_per_um3": {"400 to 700 nm": 13, "700 to 1350 nm": 3.9}, "mean_interband_ε2_from_800_to_2500_nm": 43}, "structure": {"cell": {"a": 3.182, "b": 4.664, "c": 4.261}, "sites": [["Ti", "2a", 0, 0, 0], ["Mo", "2c", 0.5, 0, 0.5]], "relaxed_in": "r²SCAN", "starting_structure": "a calculated one from the Materials Project"}, "ground_state": {"method": "r²SCAN", "program": "dft", "energy_above_hull_meV_per_atom": 55, "magnetic_order": "none"}, "notes_on_the_results": {"notes": ["The free electrons' plasma energy is 6.99 eV (7.0 along a, 7.1 along b and 6.8 along c). The mean ε₁ first rises through zero at 3.28 eV, but with an ε₂ of 18 that is too damped to count as a plasmon. The lowest zero that is sharp, or has little loss, is the plasmon at 10.73 eV.", "Up to 8 eV, the mean ε₂ of the transitions between bands has a local peak of 4.3 at 7.6 eV. It is already over 1 at 0.3 eV, the lowest energy that is looked at, so no onset is given. A clear window, in which it stays under 1 just above the plasmon, is looked for only where the plasmon lies under 5 eV.", "At 633 nm, depending on the polarisation, it reflects 64% along a, 60% along b and 65% along c, a contrast of 5 points.", "The absorption of a small sphere of it in water has no strong, clear peak between 0.5 and 5 eV, but rises to 28 μm² per μm³ by 5 eV. The sphere's plasmon needs ε₁ near −3.5 and a small ε₂.", "From 3.17 eV to 3.72 eV, ε₁ is negative for one polarisation and positive for another. But to count as hyperbolic it has to be larger in size than ε₂ in both, and no such range is 0.05 eV wide. Within that stretch it comes nearest at 3.44 eV, where ε is 1.1 + 18i along a, −1.5 + 19i along b and 0.72 + 20i along c.", "The remaining notes are on the crystal's structure and ground state.", "Another structure of this formula, one from Alexandria in space group Imma, lies 48 meV per atom below the crystal."]}, "run_times": {"this_property": ["r²SCAN single point with independent-particle optics (2 atoms, 2,048 k-points, 21 empty bands, k·p interpolation between the k-points): 94 s on 4 vCPUs (Intel Xeon 6975P-C)."]}}